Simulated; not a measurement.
{"title": "C₂H₅* → C₂H₅(g), at a surface Ga atom at the trench's edge on GaAs(001)-β2(2×4)", "sort": "desorption of a radical", "process": "epitaxy on GaAs from the vapour, or its doping, pretreatment or contamination", "equation": "C₂H₅* → C₂H₅(g)", "surface": "GaAs(001)-β2(2×4): two As dimers on top and one in a trench. It is clean but for the reacting site. The site is a threefold atom at the trench's edge and the dimer atom that it bears (Ga and As), of which the first bears C₂H₅ and the second nothing. The step takes place at the first of those two atoms. In the equation, * marks a group on the surface.", "series": [{"series": "desorption of a radical, as the reaction changes (crystal: GaAs; face: (001)-β2(2×4); cover of the other sites: none; other atom's group: nothing; at a surface Ga atom at the trench's edge)", "what_changes": "the reaction", "here": "C₂H₅* → C₂H₅(g)"}, {"series": "desorption of a radical, as the site changes (reaction: C₂H₅* → C₂H₅(g); crystal: GaAs; face: (001)-β2(2×4); cover of the other sites: none; other atom's group: nothing)", "what_changes": "the site", "here": "at a surface Ga atom at the trench's edge"}, {"series": "desorption of a radical, as the crystal changes (reaction: C₂H₅* → C₂H₅(g); face: (001)-β2(2×4); cover of the other sites: none; site: a threefold atom at the trench's edge and the dimer atom that it bears; other atom's group: nothing)", "what_changes": "the crystal", "here": "GaAs, at a surface Ga atom at the trench's edge"}], "method": {"slab": "The slab has 7 atomic layers, and was built at the bulk's r²SCAN+rVV10 lattice constants. Its lowest two layers are held, as is the underside's ending of H on three dangling bonds in four. The top's reconstruction and cover were chosen, and weren't tested against others. For this record DFT relaxed all but the 56 held atoms of the slab's 131 (Ga₄₄As₅₆C₂H₂₉), in a periodic cell of 15.97 by 15.97 Å at 90° (2.55 nm²) that is 25 Å high.", "dft": "Plane-wave PAW DFT in our DFT code, with a cutoff of 510 eV (around which the plane waves fade out), the single k-point (0.25, 0.25), Gaussian smearing of 0.02 eV and a dipole correction. Each gas is one molecule in a box, at the same cutoff. Structures were converged on r²SCAN+rVV10's own forces, to 0.03 eV/Å unless a doubt says otherwise, by our optimiser, in which a learned potential only chooses the next point. Each energy is then a single point with a search for lower electronic states, magnetic ones included. The values in HSE06-D3(BJ), rev-vdW-DF2, RPBE and ωB97M-V are such single points on r²SCAN+rVV10's structures, and not those methods' own minima or saddles. RPBE has no dispersion term, so can put a state that dispersion binds, as it does a large adsorbed molecule, far too high.", "search": "Where a state's sites or forms were searched, that was done with the potential PET-MAD (PET-MAD-S 1.6, learned from r²SCAN without spin), with D3(BJ) added. DFT relaxed the lowest few, and its lowest is given, passing over any that were seen to have split or swapped atoms. A lower form may exist.", "warnings": "The optimiser's points go through the program's interface for dynamics, which can warn of a trajectory's energy whenever the search jumps to an unrelated structure. A real change of electronic state at a given structure shows against its single point, and is then listed as a doubt."}, "known_errors": ["Too few measurements were found to check this sort of step. Against the measured barrier to methyl's desorption from GaAs(001), whose face and coverage needn't be ours, r²SCAN+rVV10 was 0.37 eV too low (19% of its size). On the same structures the error was 0.26 eV (13%) in HSE06-D3(BJ), 0.36 eV (18%) in rev-vdW-DF2, 0.74 eV (38%) in RPBE.", "On our structures, mostly of non-metals, VASP's single points repeated 133 of r²SCAN+rVV10's barriers to 0.008 eV on average (1% of their mean size), and 159 reaction energies to 0.012 eV (1%). A finer k-mesh moved such values by under 0.01 eV on average (under 1%), and by 0.17 eV at most.", "Energies are electronic ones, extrapolated to no smearing, with no zero-point, thermal or entropy terms and no spin–orbit coupling. They hold for this slab and coverage, and the slab's size wasn't varied for this case."], "values": [{"quantity": "desorption energy", "definition": "The energy that it takes to break the Ga–C bond and carry the radical to the gas, with the surface relaxed before and after. No path between the two was calculated.", "eV": {"r²SCAN+rVV10": 1.44, "HSE06-D3(BJ)": 1.56, "rev-vdW-DF2": 1.44, "RPBE": 0.91}, "agreement": "The slab's 3 methods with dispersion agree on the sign, and span 0.12 eV, or 8% of r²SCAN+rVV10's value. RPBE, without dispersion, has the same sign as r²SCAN+rVV10."}], "states": {"about": "All of these are r²SCAN+rVV10's, unless a key names another method. An atom's number is its place in the cell, and a bonded neighbour is any atom within about 1.3 times the sum of the covalent radii, which at a saddle can be a mere contact. Bader's charges are left out where their basins were doubtful, and on a slab with covalent bonds between like atoms, where their signs can mislead. Löwdin's are on another scale, and are too positive by the electrons that their orbitals miss, as their mean shows. Atoms' moments are Hirshfeld's. A slab's gap and edges are those of the whole thin slab at its k-points, surface states and underside included, so they aren't the material's own. Those points omit Γ, so they can overstate even the slab's gap, and serve only to compare states. Where a molecule has no bound empty level, its LUMO is a state of its box. The dipole is the whole cell's, and is positive where its positive end is on top.", "each": [{"state": "the surface before", "formula": "Ga₄₄As₅₆C₂H₂₉", "forms_relaxed_by_dft": 2, "bonded_neighbours_Å": {"Ga14": "C125 1.97, As31 2.47, As4 2.50, As27 2.51", "C125": "H131 1.09, H130 1.10, C126 1.52, Ga14 1.97"}, "loewdin_charges_e": {"Ga14": 0.28, "C125": -0.51, "mean of all atoms": 0.03}, "moments_muB": {"cell": 1.0, "As4": 0.57}, "gap_eV": {"r²SCAN+rVV10": 0.43, "HSE06-D3(BJ)": 0.82}, "band_edges_from_the_vacuum_eV": {"r²SCAN+rVV10": {"highest_filled": -5.24, "lowest_empty": -4.81}, "HSE06-D3(BJ)": {"highest_filled": -5.44, "lowest_empty": -4.62}}, "dipole_e_Å": -0.69, "positions_Å": "As4 8.06 6.82 15.19; Ga14 10.20 6.13 14.10; As27 10.07 4.00 12.77; As31 10.15 7.96 12.44; C125 11.81 6.06 15.23; C126 11.85 4.84 16.14; H130 12.67 6.07 14.55; H131 11.85 6.99 15.81"}, {"state": "the surface after", "formula": "Ga₄₄As₅₆H₂₄", "forms_relaxed_by_dft": 2, "bonded_neighbours_Å": {"Ga14": "As4 2.39, As31 2.41, As27 2.46"}, "loewdin_charges_e": {"Ga14": 0.23, "mean of all atoms": 0.03}, "gap_eV": {"r²SCAN+rVV10": 1.57, "HSE06-D3(BJ)": 2.01}, "band_edges_from_the_vacuum_eV": {"r²SCAN+rVV10": {"highest_filled": -5.35, "lowest_empty": -3.77}, "HSE06-D3(BJ)": {"highest_filled": -5.56, "lowest_empty": -3.55}}, "dipole_e_Å": -0.84, "positions_Å": "As4 8.02 6.72 15.61; Ga14 9.47 6.13 13.81; As27 10.08 3.98 12.78; As31 10.14 7.99 12.43"}, {"state": "C₂H₅ in the gas", "formula": "C₂H₅", "bonded_neighbours_Å": {"C1": "H6 1.08, H7 1.08, C2 1.48"}, "loewdin_charges_e": {"C1": -0.3, "mean of all atoms": 0.04}, "moments_muB": {"molecule": 1.0, "C1": 0.74}, "homo_lumo_gap_eV": {"r²SCAN+rVV10": 3.42, "HSE06-D3(BJ)": 4.01}}]}, "run_times": ["relaxations with the learned potential PET-MAD and D3(BJ), 2 runs (124 to 131 atoms): 31 to 43 s each on 8 vCPUs (AMD EPYC, Intel Xeon).", "r²SCAN+rVV10 relaxation in our DFT code, with the learned potential PET-MAD choosing the steps, 3 runs (124 to 131 atoms): 70 to 1,567 s each on 16 vCPUs (AMD EPYC, Intel Xeon).", "r²SCAN+rVV10 single point in our DFT code, with a search for lower electronic states, 4 runs (124 to 131 atoms): 188 to 512 s each on 16 vCPUs (AMD EPYC, Intel Xeon).", "a run of our DFT code that needed more memory (131 atoms): 10,924 s on 16 vCPUs (Intel Xeon).", "r²SCAN+rVV10 relaxation in our DFT code, with the learned potential PET-MAD choosing the steps (131 atoms): 1,469 s on 32 vCPUs (AMD EPYC).", "rev-vdW-DF2 single point in our DFT code, with a search for lower electronic states, 2 runs (124 to 131 atoms): 120 to 270 s each on 16 vCPUs (AMD EPYC).", "RPBE single point in our DFT code, with a search for lower electronic states, 2 runs (124 to 131 atoms): 113 to 217 s each on 16 vCPUs (AMD EPYC).", "HSE06-D3(BJ) single point in our DFT code, with a search for lower electronic states (131 atoms): 2,378 s on 32 vCPUs (Intel Xeon).", "HSE06-D3(BJ) single point in our DFT code, with a search for lower electronic states (124 atoms): 36 s on one H200.", "ωB97M-V single point in our DFT code, with a search for lower electronic states (124 atoms): 102 s on one H100.", "r²SCAN+rVV10 relaxation of a molecule in our DFT code, with the learned potential PET-MAD choosing the steps (7 atoms): 41 s on 8 vCPUs (AMD EPYC).", "r²SCAN+rVV10 single point of a molecule in our DFT code, with a search for lower electronic states (7 atoms): 25 s on 8 vCPUs (AMD EPYC).", "rev-vdW-DF2 single point of a molecule in our DFT code, with a search for lower electronic states (7 atoms): 16 s on 8 vCPUs (AMD EPYC).", "RPBE single point of a molecule in our DFT code, with a search for lower electronic states (7 atoms): 10 s on 8 vCPUs (AMD EPYC).", "HSE06-D3(BJ) single point of a molecule in our DFT code, with a search for lower electronic states (7 atoms): 13 s on 8 vCPUs (AMD EPYC).", "ωB97M-V single point of a molecule in our DFT code, with a search for lower electronic states (7 atoms): 29 s on 8 vCPUs (AMD EPYC)."]}